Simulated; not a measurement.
{"formula": "KCdZn2(BO3)2F", "space_group": "P-31c", "property": "band gap", "method": {"name": "HSE06, without phonons or spin–orbit coupling, but for the values that name the coupling", "program": "dft"}, "notes": ["HSE06's band edges were sought on its k-mesh, at points where the ground state's bands lie at or near their edges, and where its own levels pointed to a narrower gap. So a place that symmetry doesn't fix is usually taken from those bands, and is only rough.", "Coordinates of k are in the reciprocal axes of the conventional cell."], "values": {"band_gap_eV": 4.64, "gap_type": "indirect", "valence_top_at": "near k = (0.62, −0.24, 0.33)", "conduction_bottom_at": "Γ", "least_direct_gap_eV": 5.02, "least_direct_gap_at": "Γ", "band_gap_with_spin_orbit_eV": 4.64}, "structure": {"cell": {"a": 5.026, "c": 15.094}, "sites": [["K", "2a", 0, 0, 0.25], ["Cd", "2b", 0, 0, 0], ["Zn", "4f", "1/3", "2/3", 0.1165], ["B", "4f", "1/3", "2/3", 0.5953], ["O", "12i", 0.0671, 0.3856, 0.5956], ["F", "2c", "1/3", "2/3", 0.25]], "relaxed_in": "r²SCAN", "starting_structure": "a measured one from the Crystallography Open Database"}, "ground_state": {"method": "r²SCAN", "program": "dft", "energy_above_hull_meV_per_atom": 0, "band_gap_eV": 3.39, "magnetic_order": "none"}, "notes_on_the_results": {"notes": ["Spin–orbit coupling doesn't change the gap in r²SCAN on this structure, and so is taken not to change HSE06's."], "on_the_method": {"known_error": "In our tests on crystals other than halides to which it gave 4 to 6 eV, HSE06 missed 14 measured band gaps by 0.4 eV on average, nearly always too narrow, and 28 edges of absorption by as much, either way."}}, "run_times": {"this_property": ["HSE06 single point with band energies (26 atoms, 32 k-points, bands at 1 k-point): 36 s on 16 vCPUs (AMD EPYC).", "r²SCAN+SOC single point with band energies (26 atoms, 48 k-points, with a search for the band edges over many further k-points): 27 s on 16 vCPUs (AMD EPYC).", "Together these used 17 vCPU-minutes.", "Of these, the runs added for a study of the band edges with spin–orbit coupling (methods run: r²SCAN+SOC) used 7.2 vCPU-minutes.", "A calculation may also rest on runs that weren't added for it."]}}